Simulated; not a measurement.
{"formula": "MnNi5Te", "space_group": "P4/mmm", "property": "orbital make-up of the electronic states", "method": {"name": "r²SCAN, with Löwdin's projections of the states", "program": "our DFT code", "known_error": "In our tests on 61 crystals, our DFT code and VASP agreed within 0.05 eV on a centre and 1 point on a share nine times in ten, but another choice of orbitals often changes a share by 10 to 60% of itself, and typically moves a centre by 0.1 eV, or by 0.3 for an early metal's d and 0.7 for a metal's p."}, "notes": ["Our DFT code projects the states on free atoms' orbitals, made orthogonal by Löwdin's method, and our own script averages over energy, so counts and shares are approximate.", "A shell's centre is the mean energy of the middle 80% of its filled states, over all its element's atoms, and its marks are the means around their 10% and 90% points. Its count includes its share of the bonds, so a formally empty shell has one too.", "Energies are from the Fermi level, and states are counted down to −12 eV, or −17 for Te 5s and Te 5p. A shell may have gaps between its marks, so its centre is a mean and needn't be a level. Weight in a distant band can pull a mark far out, and the centre too.", "Densities of states are of both spins, and are converged to about 5%, except beside narrow peaks and in dips. Those at the Fermi level are averaged over about 0.1 eV, so beside a steep edge they take in its tail.", "The rest of the states lies in shells that aren't named, such as most elements' outer s, or in no orbital, as between the atoms. Most metals' empty p shells aren't projected on, so their neighbours' counts and shares take in part of that weight.", "These states are calculated without spin–orbit coupling, which would split Te 5p.", "The remaining notes are on the crystal's structure and ground state.", "r²SCAN can give a metal moments that are too large, or that the real one lacks, and can choose the wrong order."], "caution": "The crystal's structure or ground state is in some doubt; see the notes after the results.", "structure": {"cell": {"a": 3.602, "c": 7.137}, "sites": [["Mn", "1a", 0, 0, 0], ["Ni", "1c", 0.5, 0.5, 0], ["Ni", "4i", 0, 0.5, 0.2444], ["Te", "1d", 0.5, 0.5, 0.5]], "relaxed_in": "r²SCAN", "starting_structure": "a calculated one from the Alexandria database"}, "values": {"filled_shells": {"Mn 3d": {"electrons_per_atom": 5.6, "centre_eV": -2.74, "lower_mark_eV": -4.5, "upper_mark_eV": -0.8}, "Ni 3d": {"electrons_per_atom": 8.9, "centre_eV": -2.06, "lower_mark_eV": -3.9, "upper_mark_eV": -0.8}, "Te 5s": {"electrons_per_atom": 1.8, "centre_eV": -12.93, "lower_mark_eV": -14.0, "upper_mark_eV": -6.9}, "Te 5p": {"electrons_per_atom": 4.3, "centre_eV": -5.14, "lower_mark_eV": -7.2, "upper_mark_eV": -1.7}}, "states_at_the_fermi_level_per_eV_per_atom": 0.54, "mean_states_per_eV_per_atom_in_ranges_from_the_fermi_level": {"−1.5 to 0 eV": 1.73, "−0.3 to 0 eV": 0.57, "0 to 0.3 eV": 0.52, "0 to 1.5 eV": 0.53}, "shares_at_the_fermi_level_percent": {"Ni 3d": 80, "Te 5p": 8, "Mn 3d": 3, "Te 5s": 1, "the rest": 9}, "states_at_the_fermi_level_per_eV_per_atom_of_its_element": {"Mn 3d": 0.12, "Ni 3d": 0.6, "Te 5s": 0.023, "Te 5p": 0.29}}, "ground_state": {"method": "r²SCAN", "program": "our DFT code", "energy_above_hull_meV_per_atom": 108, "magnetic_order": "ferromagnetic", "kind_of_order_is_decided_in_this_method": false}, "notes_on_the_results": {"notes": ["Within 1.5 eV of the Fermi level the density of states, per eV and atom and averaged over about 0.1 eV, is highest (3.07) at the lower end of that range. Within 1.5 eV of the Fermi level it is lowest (0.37) at +1.35 eV.", "The remaining notes are on the crystal's structure and ground state.", "The magnetic order is undecided, since the lowest states are too close to rank with confidence."]}, "run_times": {"this_property": ["Our DFT code, r²SCAN single point with density of states (7 atoms, 500 k-points, 2,916-point k-mesh for the density of states, spin-polarised): 29 s on 16 vCPUs (AMD EPYC)."]}}